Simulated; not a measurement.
{"formula": "CuFeAlO4", "space_group": "P2_1", "property": "band gap", "method": {"name": "HSE06, without phonons or spin–orbit coupling", "program": "dft", "known_error": "In our tests on 44 magnetic insulators of 3d metals, HSE06 missed the measured gap, mostly an edge of absorption, by 0.7 eV on average, and was usually too wide."}, "notes": ["Whether the gap is direct is judged in the zone of the magnetic cell, which is twice as large as the crystal's primitive cell and folds its bands.", "Excitations within a partly filled d shell can absorb light far below this gap.", "The remaining notes are on the crystal's structure and ground state.", "r²SCAN binds monovalent Cu in oxides too weakly against divalent Cu and the metal, by about 0.1 eV for each Cu atom in our test against measurement. So it makes Cu₂O unstable against CuO and Cu, though the real one is stable.", "r²SCAN+U can choose the wrong magnetic order, or give one to a crystal that really has none."], "values": {"band_gap_eV": 3.23, "gap_type": "indirect", "least_direct_gap_eV": 3.27, "sizes_of_the_largest_moments_within_atomic_spheres_μB": {"Fe": 3.83, "Cu": 0.75, "O": 0.21}}, "structure": {"cell": {"a": 5.733, "b": 8.369, "c": 5.788, "beta": 91.06}, "sites": [["Cu", "2a", 0.0025, 0, 0.2526], ["Cu", "2a", 0.2484, 0.7437, 0.5017], ["Fe", "2a", 0.2467, 0.1199, 0.7528], ["Fe", "2a", 0.2586, 0.3771, 0.2437], ["Al", "2a", 0.2495, 0.7489, 0.0012], ["Al", "2a", 0.497, 0.4966, 0.7495], ["O", "2a", 0.0141, 0.762, 0.7784], ["O", "2a", 0.0346, 0.7332, 0.2433], ["O", "2a", 0.258, 0.4944, 0.5249], ["O", "2a", 0.2634, 0.5183, 0.9782], ["O", "2a", 0.2626, 0.9816, 0.0208], ["O", "2a", 0.2678, 0.0008, 0.4738], ["O", "2a", 0.4763, 0.7324, 0.7571], ["O", "2a", 0.4979, 0.7667, 0.2231]], "relaxed_in": "r²SCAN+U (U = 2.5 eV on Fe)", "starting_structure": "a calculated one from the Open Quantum Materials Database"}, "ground_state": {"method": "r²SCAN+U", "program": "dft", "energy_above_hull_meV_per_atom": 53, "band_gap_eV": 0.89, "magnetic_order": "antiferromagnetic"}, "notes_on_the_results": {"notes": ["The remaining notes are on the crystal's structure and ground state.", "The crystal's relaxation began in space group P4_122 with 28 atoms in the primitive cell, and didn't keep that symmetry."]}, "run_times": {"this_property": ["HSE06 single point with band energies (56 atoms, 18 k-points, bands at 7 k-points, spin-polarised): 5.2 min on 32 vCPUs (AMD EPYC)."]}}